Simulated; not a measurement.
{"formula": "HfOsGe", "space_group": "P-62m", "property": "Mössbauer parameters", "of": {"nucleus": "189Os"}, "method": {"name": "r²SCAN", "program": "dft", "known_error": "These runs use's own PAW data, which differ from the ground state's."}, "notes": ["The parameters are for atoms at rest. Velocities are for the γ ray of 36.2 keV. The coupling is eQVzz, for the ground level's tabulated quadrupole moment Q of +860 mb (Stone, IAEA, INDC(NDS)-0833, 2021).", "The isomer shift is against a source of ¹⁸⁹Ir, from the density at the nucleus by a straight line that is fitted to the measured shifts of 5 sites. So few sites, none of them in an alloy, make the known error itself unsure, and three of them are complex ions, which we calculated in salts of our own choice. We haven't compared this nucleus's calculated couplings with measured ones.", "Spin–orbit coupling is left out, which can move the gradients at and beside Hf and Os. In our tests it moved some heavy elements' by next to nothing, and Bi's in Bi₂Se₃ by over half.", "The remaining notes are on the crystal's structure and ground state.", "A real form can lie above another if it is made at high pressure or temperature. DFT can also misrank two forms, as r²SCAN puts rutile above anatase, and hcp Co above bcc."], "structure": {"cell": {"a": 6.689, "c": 3.784}, "sites": [["Hf", "3f", 0.4163, 0, 0], ["Os", "3g", 0.7535, 0, 0.5], ["Ge", "1a", 0, 0, 0], ["Ge", "2d", "1/3", "2/3", 0.5]], "relaxed_in": "r²SCAN", "starting_structure": "a calculated one from the Materials Project"}, "values": {"sites": {"Os": {"isomer_shift_mm_per_s": 0.34, "quadrupole_coupling_mm_per_s": 9.35, "Vzz_1e21_V_per_m2": 13.1, "asymmetry": 0.2, "Vzz_axis": "along c"}}}, "ground_state": {"method": "r²SCAN", "program": "dft", "energy_above_hull_meV_per_atom": 26, "magnetic_order": "none"}, "notes_on_the_results": {"notes": ["By Löwdin's projections in the DFT code, Os's d orbitals hold 7.15 electrons, and dxy + dx²−y² − (dxz + dyz)/2 − dz² is −0.14, with z along the axis of Vzz. These counts move charge from anions to cations, so they compare only between sites with like neighbours, and to about 0.03 electron. A positive imbalance makes Vzz more positive, but uneven p orbitals, which aren't counted, often outweigh it.", "The remaining notes are on the crystal's structure and ground state.", "The crystal lies 26 meV per atom above another structure of this formula, one built by analogy with a form of HfOsSi, in space group Ima2."]}, "run_times": {"this_property": ["r²SCAN single point with electric field gradients (9 atoms, 3,168 k-points): 4.3 min on 4 vCPUs (Intel Xeon).", "r²SCAN single point with electric field gradients on a coarser k-mesh as a check (9 atoms, 1,700 k-points): 2.0 min on 4 vCPUs (Intel Xeon).", "r²SCAN single point (9 atoms, 832 k-points): 50 s on 4 vCPUs (AMD EPYC).", "Together these used 29 vCPU-minutes."]}}